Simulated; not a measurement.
{"formula": "LiAg2Cl4", "space_group": "Imma", "property": "refractive index and optical absorption", "method": {"name": "r²SCAN by independent particles, moved to HSE06's gap, without excitons, local fields, phonons or spin–orbit coupling", "program": "dft", "known_error": "We have no test on magnets, and in our tests on 54 other crystals with direct gaps over 1.2 eV, it missed the refractive index measured below the gap by 3% on average."}, "notes": ["The onsets share the error of HSE06's gap. We have no test on such magnets, and in our tests on 44 magnetic insulators of 3d metals HSE06 missed the measured gap by 0.7 eV on average.", "The remaining notes are on the crystal's structure and ground state.", "r²SCAN can choose the wrong magnetic order, or give one to a crystal that really has none."], "caution": "Some of these results are doubtful; see the notes after them.", "structure": {"cell": {"a": 7.9, "b": 8.124, "c": 9.798}, "sites": [["Li", "4c", 0.25, 0.25, 0.25], ["Ag", "4a", 0, 0, 0], ["Ag", "4e", 0, 0.25, 0.6454], ["Cl", "8h", 0, 0.0347, 0.2495], ["Cl", "8i", 0.228, 0.25, -0.0037]], "relaxed_in": "r²SCAN", "starting_structure": "a calculated one from the Alexandria database"}, "values": {"refractive_index_at_long_wavelengths": 2.82, "electronic_permittivity": 7.93, "refractive_index_at_589_nm": 1.15, "refractive_index_at_589_nm_by_polarisation": {"along a": 0.76, "along b": 1.09, "along c": 1.63}, "birefringence_at_long_wavelengths": 0.381, "birefringence_at_589_nm": 0.867, "abbe_number": null, "onset_of_direct_absorption_at_1_per_μm_eV": 0.96, "onset_above_band_gap_eV": 0.14, "onset_of_direct_absorption_at_10_per_μm_eV": 1.04, "direct_absorption_at_589_nm_per_μm": 21, "efficiency_of_an_ideal_solar_cell_0.5_μm_thick_by_direct_absorption_percent": 25.2}, "ground_state": {"method": "r²SCAN", "program": "dft", "energy_above_hull_meV_per_atom": 31, "magnetic_order": "antiferromagnetic"}, "notes_on_the_results": {"notes": ["Every transition is moved up by 0.71 eV, which makes the least direct gap 0.88 eV, as in HSE06. The band gap in HSE06 is 0.82 eV, and without phonons nothing is absorbed between the two.", "The transition across r²SCAN's least direct gap is forbidden or nearly so: its Kane energy 2|p|²/m is under 0.01 eV. No transition at that point up to 3.0 eV higher has a mean Kane energy of 1 eV.", "The polarisations' onsets lie close together: their spread, from where one reaches 1 per μm to where all do, is 0.04 eV.", "Up to 8 eV, the mean ε₂, smoothed by 0.1 eV, has peaks of 13 at 1.2 eV, 2.3 at 3.4 eV, 0.55 at 4.4 eV and 1.3 at 6.3 eV.", "Light of 589 nm lies above the direct gap, so the index there is the real part of a complex one, which we haven't tested and which can change fast with the wavelength. The mean index rises by 0.0514 from 656 to 486 nm, for an Abbe number of 2.9, which doesn't count, since the crystal absorbs at or near those wavelengths.", "Sunlight (AM1.5G) offers 53.1 mA/cm² above the band gap of 0.82 eV, of which a film 500 nm thick on a mirror, with no reflection at its front, absorbs 50.7 by direct transitions. With only the radiative loss of a perfect absorber with that gap, a film's efficiency would be 25.2%. That is as uncertain as the absorption near the edge.", "The shift exceeds the gap that it corrects, so the strength of the absorption near the edge is uncertain. Where that absorption is strong, the index is uncertain too, even at long wavelengths. In a magnet one shift for all transitions is crude, and those within an ion's own shell, which colour many such crystals, are missing.", "The remaining notes are on the crystal's structure and ground state.", "Without a U, the gap in r²SCAN of a compound with moments on an open d shell can be several times too narrow."]}, "run_times": {"this_property": ["HSE06 single point with band energies, 3 runs (28 atoms, 3×3×3 k-mesh, spin-polarised): from 76 s (bands at 11 k-points) to 96 s (bands at 7 k-points) on 32 vCPUs (Intel Xeon), summing to 4.4 min.", "PBEsol+U single point, 2 runs (28 atoms, 4 k-points, spin-polarised): 12 to 17 s each on 4 vCPUs (Intel Xeon).", "PBEsol+U search for the lowest filling of the orbitals (28 atoms, 4 k-points, spin-polarised, light settings): 26 s on 4 vCPUs (Intel Xeon).", "r²SCAN single point with independent-particle optics (28 atoms, 144 k-points, 36-point k-mesh for the optics, 255 bands, k·p interpolation between the k-points, spin-polarised): 2.7 min on 16 vCPUs (Intel Xeon).", "r²SCAN single point with independent-particle optics (28 atoms, 144 k-points, 1 k-point for the optics, 35 empty bands, spin-polarised): 56 s on 16 vCPUs (Intel Xeon).", "Together these used 3.4 vCPU-hours."]}}